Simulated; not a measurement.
{"formula": "C12H12F5NO4Ti", "space_group": "P-1", "property": "spin–orbit splittings at the band edges", "method": {"name": "r²SCAN with spin–orbit coupling", "program": "dft", "known_error": "In our tests on 11 semiconductors with no atom heavier than tellurium, r²SCAN's split-off energies were typically 5% under the measured ones (in Carrier and Wei, arXiv:cond-mat/0403409), while its gaps are usually too narrow, and its spin splittings have had only one test against measurement (Sakano et al., arXiv:1205.3005)."}, "notes": ["The bands, and so the gap, were made self-consistent with spin–orbit coupling, with no atom moved.", "The crystal has an inversion, which with time reversal keeps every level twofold, so no band's spins are split.", "The remaining notes are on the crystal's structure and ground state.", "In a crystal of molecules, the gap in r²SCAN+rVV10 was typically 35 to 45% narrower than by G₀W₀ in our tests."], "values": {"r²SCAN_gap_without_the_coupling_eV": 3.02, "r²SCAN_gap_with_the_coupling_eV": 3.02, "valence_top_at": "Γ", "conduction_bottom_at": "Γ", "valence_spin_splitting_meV": 0, "valence_spin_splitting_coefficient_α_eV_Å": 0, "conduction_spin_splitting_meV": 0, "conduction_spin_splitting_coefficient_α_eV_Å": 0}, "structure": {"cell": {"a": 7.037, "b": 6.953, "c": 13.775, "alpha": 103.59, "beta": 93.73, "gamma": 100.2}, "sites": [["N", "2i", 0.2253, 0.1121, 0.3425], ["H", "2i", 0.0306, 0.3096, 0.3604], ["H", "2i", 0.0574, 0.9173, 0.6081], ["H", "2i", 0.049, -0.0001, 0.2013], ["H", "2i", 0.0569, 0.3897, 0.5414], ["H", "2i", 0.092, 0.3634, 0.2219], ["H", "2i", 0.1762, 0.1905, 0.5477], ["H", "2i", 0.1636, 0.7912, 0.3187], ["H", "2i", 0.2266, 0.9332, 0.4454], ["H", "2i", 0.2638, 0.2949, 0.1396], ["H", "2i", 0.3016, 0.009, 0.1993], ["H", "2i", 0.4855, 0.183, 0.5945], ["H", "2i", 0.4967, 0.1337, 0.7145], ["Ti", "2i", 0.4918, 0.6491, 0.6128], ["C", "2i", 0.0734, 0.1978, 0.3964], ["C", "2i", 0.1555, 0.2993, 0.5039], ["C", "2i", 0.193, 0.0893, 0.2334], ["C", "2i", 0.2239, 0.3001, 0.2155], ["C", "2i", 0.2109, 0.4326, 0.9184], ["C", "2i", 0.2217, 0.4252, 0.8175], ["C", "2i", 0.2441, 0.6174, 0.9887], ["C", "2i", 0.2584, 0.9252, 0.3683], ["C", "2i", 0.2642, 0.5995, 0.7819], ["C", "2i", 0.2856, 0.793, 0.9564], ["C", "2i", 0.2977, 0.7833, 0.8556], ["C", "2i", 0.4718, 0.9196, 0.3628], ["O", "2i", 0.2639, 0.5913, 0.686], ["O", "2i", 0.3386, 0.4239, 0.5022], ["O", "2i", 0.3728, 0.4252, 0.2874], ["O", "2i", 0.4226, 0.8823, 0.5949], ["F", "2i", 0.164, 0.2627, 0.9485], ["F", "2i", 0.1857, 0.2448, 0.7507], ["F", "2i", 0.2334, 0.627, 0.0864], ["F", "2i", 0.3125, 0.9717, 0.0232], ["F", "2i", 0.34, 0.9558, 0.8269]], "relaxed_in": "r²SCAN+rVV10", "starting_structure": "a measured one from the Crystallography Open Database"}, "ground_state": {"method": "r²SCAN+rVV10", "program": "dft", "energy_above_hull_meV_per_atom": 385, "magnetic_order": "none"}, "notes_on_the_results": {"notes": ["Without the coupling, neither edge is a threefold level that lies clear of the other bands, so no split-off energy is given.", "The remaining notes are on the crystal's structure and ground state.", "Its volume ends 5% smaller than in the measured structure from which it began. The calculation leaves out thermal and zero-point expansion."]}, "run_times": {"this_property": ["r²SCAN single point, 2 runs (70 atoms): 5 s (18 k-points) and 29 s (72 k-points) on 16 vCPUs.", "r²SCAN single point with band energies, 2 runs (70 atoms, 18 k-points): 7 s (bands at 7 k-points) and 50 s (bands at 72 k-points) on 16 vCPUs.", "r²SCAN+SOC single point with band energies (70 atoms, 18 k-points, with a search for the band edges over many further k-points): 20 s on 16 vCPUs (AMD EPYC).", "Together these used 30 vCPU-minutes."]}}